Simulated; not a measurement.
{"guest": "Sn", "face": "tetragonal MoSi₂(110)", "about": "Sn in place of Si, from the face inwards. That bears on whether it gathers at the face of a growing film of MoSi2, or is buried in it. The face was cut from the crystal with a = 3.22, c = 7.87 Å, with Mo and Si outermost.", "method": "Plane-wave PAW DFT in VASP 6.6.1, with its usual datasets at 450 eV. rev-vdW-DF2 made the structures, from the proposals of the learned potential PET-MAD. RPBE, BEEF-vdW and r²SCAN+rVV10 are single points on those, with all lengths scaled to each one's own lattice. The face is an ideal one, in a small cell with no other defect, and energies are electronic unless they say otherwise. The slab is Mo18Si36, 11.4 Å thick with its lowest 18 atoms held, in a cell of 0.54 nm² by 24.9 Å. Its k-mesh is 3×3 for structures and 5×5 for energies, which are extrapolated from a Gaussian smearing of 0.2 eV, and have a dipole correction. The slab's runs have no spin, and each state was tested for a magnet from one start in rev-vdW-DF2. Against rev-vdW-DF2's, lengths are +0.5% in RPBE, +0.0% in BEEF-vdW, -0.5% in r²SCAN+rVV10. The guest is counted from solid α-Sn, and the atom that it replaces from solid Si, which needn't be in equilibrium with this compound.", "search": "One Si atom was replaced in each of 3 of its planes. At each site, PET-MAD relaxed 32 starts up to 1.5 Å off the site, and DFT the lowest one or two that stayed within 2.4 Å of it and left the other atoms on theirs. Any structure in which whole planes of the film had slid was set aside, even if lower, since these values are for the unfaulted film. The guest may be lower between the atoms, on top of the face, or where a neighbour has filled the site, none of which is sought here, and nor is any barrier.", "known_errors": ["Our check against measurements, mostly quoted ones, had only lone atoms in pure metals, with no halogen and only two on a lattice site. It added the interstitials' zero-point energies. For the deepest H's energy against the enthalpy of solution in the bulk, in 14 cases (H), rev-vdW-DF2 was off by a mean 0.11 eV (24% of their mean size), and by 21% in the changes between them, which met our mark. The first figure is 42% in RPBE, 52% in BEEF-vdW and 23% in r²SCAN+rVV10. For the face's state against the deepest, beside the enthalpy of segregation, in 15 cases (C, S, Si and H), rev-vdW-DF2 was off by a mean 0.29 eV (23% of their mean size), and by 56% in the changes between them, which missed our mark. The first figure is 25% in RPBE, 25% in BEEF-vdW and 30% in r²SCAN+rVV10. Those on a lattice site were off by 0.70 eV (50%) and 0.75 eV (79%), against measurements that we had marked beforehand as weak.", "In random samples, the differences between a case's states and tops moved by a mean 0.01 eV (1% of their mean size) and at most 0.10 eV, in 174 cases, with two more k-points each way in rev-vdW-DF2. Lone atoms' formation energies then moved by a mean 0.01 eV (1% of their mean size) and at most 0.14 eV, in 171 cases. The Bader charges' grid wasn't tested.", "Our DFT code, a second code with its own datasets, differed on the energies between states and tops by a mean 0.02 eV (1% of their mean size) and at most 0.14 eV, in 122 cases, and in r²SCAN+rVV10 by a mean 0.02 eV (1% of their mean size) and at most 0.15 eV, in 122 cases. It didn't repeat the formation energies.", "On lattice sites, a larger slab moved those differences in rev-vdW-DF2 by a mean 0.11 eV (13% of their mean size) and at most 0.53 eV, in 18 cases, and the formation energies by a mean 0.09 eV (5% of their mean size) and at most 0.59 eV, in 20 cases.", "Between the atoms, a larger slab moved those differences in rev-vdW-DF2 by a mean 0.08 eV (4% of their mean size) and at most 0.37 eV, in 9 cases, and the formation energies by a mean 0.05 eV (4% of their mean size) and at most 0.20 eV, in 9 cases.", "With three times the starts, on the same potential, 1 of 119 states and 1 of 15 tops were new or over 0.05 eV lower."], "sites": [{"site_under_the_outermost_atoms_Å": 0.0, "the_guest_lies": "beside or over the vacancy, rather than in it", "formation_energy_eV": {"rev-vdW-DF2": 0.1, "RPBE": 0.21, "BEEF-vdW": 0.14, "r²SCAN+rVV10": 0.25, "range": "0.15 eV, 86% of their mean size", "signs": "agree"}, "energy_over_that_at_4.5_Å_eV": {"rev-vdW-DF2": -1.88, "RPBE": -1.96, "BEEF-vdW": -2.06, "r²SCAN+rVV10": -1.84, "range": "0.22 eV, 11% of their mean size", "signs": "agree"}, "in_rev-vdW-DF2": {"move_off_the_site_Å": 1.21, "height_over_the_clean_face's_outermost_atoms_Å": 1.21, "nearest_neighbours_Å": {"Si": [2.87, 2.89, 2.89], "Mo": [2.99, 2.99, 2.99]}, "bader_charge_e": 0.12, "largest_move_of_a_film_atom_Å": 0.08, "it_and_its_neighbours_Å": "Sn 0.00 0.00 1.21; Si 1.28 -2.22 -0.07; Si 1.26 2.27 -0.05; Si -2.60 0.05 -0.05; Mo -1.35 2.33 -0.09; Mo 2.70 0.01 -0.08; Mo -1.36 -2.33 -0.08"}}, {"site_under_the_outermost_atoms_Å": 2.3, "the_guest_lies": "in the site", "formation_energy_eV": {"rev-vdW-DF2": 2.07, "RPBE": 2.26, "BEEF-vdW": 2.28, "r²SCAN+rVV10": 2.2, "range": "0.21 eV, 10% of their mean size", "signs": "agree"}, "energy_over_that_at_4.5_Å_eV": {"rev-vdW-DF2": 0.08, "RPBE": 0.09, "BEEF-vdW": 0.08, "r²SCAN+rVV10": 0.11, "range": "0.03 eV, of values near zero", "signs": "agree"}, "in_rev-vdW-DF2": {"move_off_the_site_Å": 0.08, "height_over_the_clean_face's_outermost_atoms_Å": -2.2, "nearest_neighbours_Å": {"Mo": [2.66, 2.67, 2.7, 2.7, 2.77], "Si": [2.67, 2.69, 2.69, 2.75, 2.79, 3.18, 3.18]}, "bader_charge_e": 0.2, "largest_move_of_a_film_atom_Å": 0.24, "it_and_its_neighbours_Å": "Sn 0.00 0.00 -2.20; Mo -1.33 2.31 -2.27; Mo 0.71 -1.24 0.06; Si 1.33 -2.31 -2.20; Si 1.36 2.31 -2.23; Si -2.69 -0.02 -2.23; Mo 2.70 -0.04 -2.28; Mo -1.31 -2.35 -2.28; Si -0.66 1.15 -4.60; Mo 0.68 -1.19 -4.60; Si -0.70 1.21 0.22; Si -1.91 -1.21 0.05; Si 2.00 1.05 0.05"}}, {"site_under_the_outermost_atoms_Å": 4.5, "the_guest_lies": "in the site", "formation_energy_eV": {"rev-vdW-DF2": 1.99, "RPBE": 2.17, "BEEF-vdW": 2.2, "r²SCAN+rVV10": 2.09, "range": "0.21 eV, 10% of their mean size", "signs": "agree"}, "in_rev-vdW-DF2": {"move_off_the_site_Å": 0.06, "height_over_the_clean_face's_outermost_atoms_Å": -4.51, "nearest_neighbours_Å": {"Mo": [2.67, 2.7, 2.7, 2.71, 2.74], "Si": [2.68, 2.68, 2.68, 2.72, 2.73, 3.23, 3.23, 3.24, 3.24]}, "bader_charge_e": 0.21, "largest_move_of_a_film_atom_Å": 0.15, "it_and_its_neighbours_Å": "Sn 0.00 0.00 -4.51; Mo -1.33 2.31 -4.53; Si 1.34 -2.32 -4.50; Si 1.37 2.31 -4.51; Si -2.68 -0.03 -4.51; Mo 2.70 -0.03 -4.52; Mo -1.32 -2.35 -4.52; Mo 0.69 -1.20 -2.18; Si -0.66 1.15 -6.88; Si -0.66 1.14 -2.11; Mo 0.69 -1.19 -6.87; Si 1.99 1.09 -6.80; Si -1.94 -1.18 -6.80; Si 2.00 1.08 -2.20; Si -1.94 -1.19 -2.20"}}], "run_times": ["rev-vdW-DF2 single points on a crystal at several volumes in VASP, 3 runs (2 to 3 atoms): 395 to 444 s each on 16 vCPUs (AMD EPYC).", "RPBE single points on a crystal at several volumes in VASP, 3 runs (2 to 3 atoms): 23 to 72 s each on 16 vCPUs (AMD EPYC, Intel Xeon).", "BEEF-vdW single points on a crystal at several volumes in VASP, 3 runs (2 to 3 atoms): 395 to 454 s each on 16 vCPUs (AMD EPYC, Intel Xeon).", "r²SCAN+rVV10 single points on a crystal at several volumes in VASP, 3 runs (2 to 3 atoms): 303 to 568 s each on 16 vCPUs (AMD EPYC).", "a search with the learned potential PET-MAD, 4 runs (54 atoms): 43 to 50 s each on 16 vCPUs (AMD EPYC, Intel Xeon).", "rev-vdW-DF2 relaxation of a slab in VASP, with the learned potential PET-MAD choosing the steps, 5 runs (54 atoms): 353 to 641 s each on 16 vCPUs (AMD EPYC, Intel Xeon).", "rev-vdW-DF2 single point on a slab in VASP, with Bader's charges by critic2, 4 runs (54 atoms): 416 to 969 s each on 16 vCPUs (AMD EPYC).", "RPBE, BEEF-vdW and r²SCAN+rVV10 single points on a slab in VASP, 4 runs (54 atoms): 1,784 to 3,200 s each on 16 vCPUs (AMD EPYC, Intel Xeon).", "rev-vdW-DF2 test for spin in VASP, 4 runs (54 atoms): 1,292 to 5,185 s each on 16 vCPUs (AMD EPYC, Intel Xeon)."]}